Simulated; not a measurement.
{"formula": "Li3N", "space_group": "P6_3/mmc", "property": "electric field gradients and quadrupole couplings", "method": {"name": "r²SCAN", "program": "dft", "known_error": "In our tests on 74 crystals, 83 quadrupole couplings of various elements lay typically 10% from the measured ones, and within 25% four times in five, though small ones can be far off."}, "notes": ["The gradients are for atoms at rest. Vzz is the tensor's principal value of largest size. A coupling is the size of eQVzz/h, for the isotope's tabulated quadrupole moment Q (Stone, IAEA, INDC(NDS)-0833, 2021). A site's number counts its element's sites in the structure's order.", "The remaining notes are on the crystal's structure and ground state.", "A real form can lie above another if it is made at high pressure or temperature. DFT can also misrank two forms, as r²SCAN puts rutile above anatase, and hcp Co above bcc.", "The gap in r²SCAN is typically 20 to 30% too narrow, by our tests."], "caution": "The crystal's structure or ground state is in some doubt; see the notes after the results.", "values": {"sites": {"Li1": {"Vzz_1e21_V_per_m2": 0.5, "asymmetry": 0.0, "isotope": "7Li", "quadrupole_coupling_size_MHz": 0.487, "highest_NQR_line_MHz": 0.244}, "Li2": {"Vzz_1e21_V_per_m2": -0.21, "asymmetry": 0.0, "isotope": "7Li", "quadrupole_coupling_size_MHz": 0.199, "highest_NQR_line_MHz": 0.099}, "N": {"Vzz_1e21_V_per_m2": 1.04, "asymmetry": 0.0, "Vzz_axis": "along c (towards a neighbouring Li)", "isotope": "14N", "quadrupole_coupling_size_MHz": 0.514, "highest_NQR_line_MHz": 0.386}}}, "structure": {"cell": {"a": 3.523, "c": 6.267}, "sites": [["Li", "2b", 0, 0, 0.25], ["Li", "4f", "1/3", "2/3", 0.5773], ["N", "2c", "1/3", "2/3", 0.25]], "relaxed_in": "r²SCAN", "starting_structure": "a calculated one from the Materials Project"}, "ground_state": {"method": "r²SCAN", "program": "dft", "energy_above_hull_meV_per_atom": 8, "magnetic_order": "none"}, "notes_on_the_results": {"notes": ["By Löwdin's projections, N's p orbital along the axis of Vzz holds 1.63 electrons, and the two across it 1.67 each on average. These counts move charge from anions to cations, so they compare only between sites with like neighbours, and to about 0.03 electron. In our tests an imbalance of under 0.2 electron followed the gradient poorly.", "The remaining notes are on the crystal's structure and ground state.", "The crystal lies 8 meV per atom above another structure of this formula, a measured one (COD 4311893) in space group P6/mmm."]}, "run_times": {"this_property": ["r²SCAN single point with electric field gradients (8 atoms, 726 k-points): 3 s on 4 vCPUs (AMD EPYC).", "r²SCAN single point (8 atoms, 726 k-points): 4 s on 4 vCPUs (AMD EPYC).", "Together these used 28 vCPU-seconds."]}}